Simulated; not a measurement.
{"formula": "Y2Ni3Si5", "space_group": "Ibam", "property": "Seebeck coefficient against doping and temperature", "of": {"carriers": "holes"}, "method": {"name": "Boltzmann equation at a constant relaxation time, on HSE06's bands with spin–orbit coupling, as our own script fitted them to its levels and r²SCAN's", "program": "The DFT code and BoltzTraP2 26.3.1", "known_error": "In our tests on five undoped semimetals at 300 K, it had the wrong sign in two, and missed the measured coefficients by 8 to 79 μV/K, while it gave another, Fe₂VAl, a false gap of about 1 eV. In later tests with the DFT code on ScAs and WSi₂, whose bands overlap by over 1 eV, it had the right signs, and missed their small coefficients by up to 7 μV/K. Our only test on a doped crystal whose bands overlap by over 0.1 eV in r²SCAN was Cu₃SbSe₄, which is really a semiconductor, and there it missed measured coefficients by up to 370 μV/K."}, "notes": ["Each mass is that of one parabolic band with as many holes and the same conductivity or Seebeck coefficient. Those are of the holes alone, and count the undoped crystal's own among them.", "The values without an axis are for grains of all orientations side by side.", "While one sign of carrier conducts, the coefficient depends on how the relaxation time changes with energy, and not on its length. The second set of values has scattering in proportion to the density of states, which in doped crystals missed measurements by more, nearly always falling short, and sometimes had the wrong sign. Among undoped semimetals it had the measured sign in CoSi, NbP, NbAs, TaAs and ScAs, but on r²SCAN's bands not in Fe₂VAl.", "Doping only moves the Fermi level in the static crystal's bands, which is crude at 10²¹ per cm³. Phonon drag and polarons are left out, and whether the crystal can be so doped or so heated isn't calculated."], "caution": "Some of these results are doubtful; see the notes after them.", "structure": {"cell": {"a": 9.553, "b": 11.052, "c": 5.637}, "sites": [["Y", "8j", 0.2371, 0.3693, 0], ["Ni", "4a", 0, 0, 0.25], ["Ni", "8j", 0.1136, 0.6334, 0], ["Si", "4b", 0.5, 0, 0.25], ["Si", "8g", 0, 0.236, 0.25], ["Si", "8j", 0.1503, 0.108, 0]], "relaxed_in": "r²SCAN", "starting_structure": "a calculated one from the Materials Project"}, "values": {"seebeck_coefficient_microvolt_per_K": null}, "ground_state": {"method": "r²SCAN", "program": "dft", "energy_above_hull_meV_per_atom": 0, "magnetic_order": "none"}, "notes_on_the_results": {"notes": ["The interpolation misses further points by about 16 meV, which is more than our check allows. So the figures are only a guide, and aren't counted as this crystal's values.", "The bands are r²SCAN's, corrected by a fit to HSE06's own levels at 50 k-points. Near the edges the fit misses a point that is left out of it by about 11 meV, on average.", "The bands have an overlap of 0.98 eV, against an overlap of 0.76 eV in r²SCAN with spin–orbit coupling. A narrow gap or an overlap can change much with the method, and these results with it. HSE06 was made self-consistent on a thin k-mesh, which can widen a narrow gap by about 0.05 eV.", "Within 0.3 eV of their top, the valence bands have maxima at a point near k = (0.01, 0.54, 0) (2 valleys), at a point near k = (0.26, 0.36, 0.18) (8 valleys, 0.04 eV lower), at a point near k = (0, 0.92, 0.19) (2 valleys, 0.10 eV lower), at a point near k = (0.04, 0.31, 0.07) (4 valleys, 0.11 eV lower) and further off at other points. Here k is in the reciprocal axes of the conventional cell. Valleys with a barrier of under 15 meV between them count as one.", "BoltzTraP2 interpolated the bands from 728 k-points that symmetry leaves distinct, and misses further points in and around the overlap by about 16 meV.", "If the real crystal has a gap, even HSE06 may leave it too narrow or closed, since the structure was relaxed without one, which can move the bonds that set it.", "The undoped crystal's own electrons and holes change the coefficient by 10 μV/K or more up to 10²¹ per cm³ at 300 K, up to 10²¹ at 600 K and up to 10²¹ at 900 K, and the second set's often at heavier doping and lower temperature too. Those values hang on the overlap, and on giving electrons and holes the same relaxation time.", "The undoped values hang on the overlap, and the coefficient above all on the assumption that electrons and holes have the same relaxation time. At 300 K the two sets disagree even in its sign, so the bands alone don't settle it.", "The highest power factor is sought among the dopings of 10¹⁷ to 10²¹ per cm³ that give the coefficient the carriers' own sign, and leave the Fermi level within 0.5 eV of the overlap. At 300, 600 and 900 K it is still rising at one of those limits. At 300, 600 and 900 K its coefficient is under 100 μV/K in size, so the carriers' own conduction of heat would leave a poor thermoelectric."]}, "run_times": {"this_property": ["r²SCAN+SOC single point with band energies, 16 runs (20 atoms, 192 k-points): from 29 s (bands at 8 k-points) to 75 s (bands at 64 k-points) on 16 vCPUs (AMD EPYC), summing to 15 min.", "Gaussian-process model of a hybrid's correction to the bands, 4 runs: 2 s each on 4 vCPUs (AMD EPYC), summing to 8 s.", "HSE06+SOC single point with band energies, 7 runs (20 atoms, 3×3×3 k-mesh, bands at 6 k-points, light settings): 96 s to 2.0 min each on 32 vCPUs (AMD EPYC), summing to 13 min.", "BoltzTraP2, band interpolation and Boltzmann transport (20 atoms, 15 bands, 728 irreducible k-points): 21 s on 4 vCPUs (AMD EPYC).", "BoltzTraP2, band interpolation and search for valleys (20 atoms, 15 bands, 728 irreducible k-points): 15 s on 4 vCPUs (AMD EPYC).", "Together these used 11 vCPU-hours."]}}